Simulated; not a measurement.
{"stack_from_the_bottom_up": "Rh(111) | Al3Nb(112)", "subject": "The electrical resistance and the adhesion of a clean, sharp join of two conductors, as at the floor of a via in a chip's wiring.", "series": ["Sharp joins with Rh(111) (what changes is the other conductor, and with it the match of the lattices)", "Sharp joins with Al3Nb(112) (what changes is the other conductor, and with it the match of the lattices)"], "method": {"structure": "Plane-wave PAW r²SCAN in our DFT code, at 0 K, with a smooth cutoff centred on 450 eV and no spin–orbit coupling. The slab has 125 atoms and 82 Å², with vacuum beyond it and a dipole correction. Its crystals share one plane lattice, at which each bulk was relaxed along the normal. Each lead's outer planes keep that bulk's spacing, and the upper ones move as one block. The rest was relaxed with 10 k-points in the plane and 0.2 eV of Gaussian smearing, without spin.", "search": "The learned potentials PET-MAD-XS and PET-MAD proposed forms, in 360 relaxations and short anneals. Those varied each crystal's translation and twin, and the number of each lead's atoms at its face (by whole formula units), which come from or go to its bulk. 2 of 2 independent searches ended within 0.01 J/m² of PET-MAD's lowest. r²SCAN relaxed 4 forms, and the lowest that kept both leads' crystals whole is given. The faces, their terminations and orientation, and the repeat were chosen, and not searched. The interfaces were kept sharp, so mixing and reaction weren't tried.", "resistance": "Landauer transmission at zero bias between two semi-infinite perfect crystals, from plane-wave PAW DFT in our DFT code, in r²SCAN, PBEsol and LAK (the meta-GGA of Lebeda, Aschebrock and Kümmel), all on one structure. The junction's potential comes from a slab of 250 atoms, with about 15 Å or more of each crystal, k-points that span 57 Å or more, Fermi–Dirac occupations at 300 K and no search for lower electronic states. Each crystal's potential comes from a bulk run of its own. The plane waves fade out smoothly around 450 eV in r²SCAN, 360 eV in PBEsol and 570 eV in LAK. The conductance per area, G, is averaged over the electrons' energies at 300 K, with the atoms at rest, and is summed over 58 inequivalent k-points in r²SCAN, on a fixed mesh of 14×8. With G₁ and G₂ the perfect crystals' ballistic conductances, the specific resistance is 1/G − (1/G₁ + 1/G₂)/2, a formula that takes the arriving electrons' directions to be randomised. 1 fΩ m² is 10⁻¹⁵ Ω m².", "adhesion": "The work of adhesion parts two materials. A bare lead is left with a perfect, pure face, for which any atoms come from or go to its bulk. Each half keeps the stack's plane lattice, and was shaken and relaxed by r²SCAN, with no search for reconstructions. The energies are single points with 22 k-points and 0.15 eV of smearing, extrapolated to none, each with a search for lower electronic states, which tries other magnetic orders in r²SCAN only. PBEsol and RPBE use r²SCAN's structures, scaled evenly to their own mean volume of the two leads."}, "checks_and_errors": {"resistance": "This method missed its lab check. On sharp joins of 27 pairs of elemental metals, the main method differed from the resistances measured in cold, mostly sputtered multilayers by a factor of 1.8 on average, with 16 too high, and several off by over threefold. A magnet counted by a quarter of the sum of its two spins' resistances. Without the 4 pairs that mix most in those samples the mean factor was 1.6. Where two pairs' measurements differ by over 75%, it ordered them rightly 83% of the time. Through a layer of h-BN it was many orders of magnitude under the one measurement, whose transferred sheet may not have been in clean contact. We found no usable measurement for a conducting liner, a residue or a compound's join. As a second code, SIESTA with TBtrans repeated 88 of our smaller junctions in PBEsol, on the same structures and by the same formula. Of those, 53 had a liner or residue, and 81 were drawn at random. It gave no result on 2 more. It hadn't finished 2 more. Our DFT code's whole resistance differed from SIESTA's by a median 1.9%, and by at most 17%.", "adhesion": "Works of adhesion missed our lab check, on 12 similar pairs, nearly all with Cu. Clean cells at 0 K differed from the measurements, most of which were made hot, by 99% of their size on average (10 too high).", "our_tests_of_these_stacks": "In 12 stacks, longer leads with refined k-points moved the resistance by under 4%, but by 9% through graphene. In eight, denser k-points moved the work by under 1%. Relaxing 4 Å more of each lead moved the work by up to 3%, and the resistance by up to 4% in six joins and by 5, 9 and 21% through three crystalline films. In 12 joins drawn at random, a search of twice the effort from another seed found a form over 0.01 J/m² lower once, by 0.02 J/m². Another orientation can change both values far more. ", "limits": "A real join is often rough, mixed or contaminated. A small repeat has no widely spaced misfit dislocations, and fixes the crystals' orientation and strain."}, "layers_in_r²SCAN": {"lower Rh": {"crystal": "fcc", "surface_cells": 13, "principal_strains_in_the_plane_percent": [2.4, -1.5], "strain_along_the_normal_percent": -0.2}, "upper Al3Nb": {"crystal": "D022", "surface_cells": 3, "principal_strains_in_the_plane_percent": [1.6, -2.3], "strain_along_the_normal_percent": 0.1, "least_angle_between_its_closest_rows_and_those_of_the_crystal_below_deg": 21}, "atoms_added_to_the_lower_and_the_upper_lead's_perfect_face": [0, 0]}, "resistance": {"by_method": {"r²SCAN": {"specific_resistance_fOhm_m2": 9.29, "conductance_per_fOhm_m2": 0.06761, "perfect_crystal's_ballistic_conductance_per_fOhm_m2": {"lower Rh": 2.21, "upper Al3Nb": 0.0948}, "percent_of_channels_reflected": {"lower Rh": 96.9, "upper Al3Nb": 28.7}, "percent_that_must_reflect_for_want_of_a_channel_at_the_same_wavevector_of_this_cell": {"lower Rh": 96.0, "upper Al3Nb": 1.0}, "change_in_the_resistance_on_every_other_k_point_percent": 1.1}, "PBEsol": {"specific_resistance_fOhm_m2": 8.31, "conductance_per_fOhm_m2": 0.07477, "perfect_crystal's_ballistic_conductance_per_fOhm_m2": {"lower Rh": 2.19, "upper Al3Nb": 0.103}, "percent_of_channels_reflected": {"lower Rh": 96.6, "upper Al3Nb": 27.7}, "percent_that_must_reflect_for_want_of_a_channel_at_the_same_wavevector_of_this_cell": {"lower Rh": 95.0, "upper Al3Nb": 0.0}, "change_in_the_resistance_on_every_other_k_point_percent": 4.8}, "LAK": {"specific_resistance_fOhm_m2": 10.1, "conductance_per_fOhm_m2": 0.06334, "perfect_crystal's_ballistic_conductance_per_fOhm_m2": {"lower Rh": 2.22, "upper Al3Nb": 0.0907}, "percent_of_channels_reflected": {"lower Rh": 97.1, "upper Al3Nb": 30.2}, "percent_that_must_reflect_for_want_of_a_channel_at_the_same_wavevector_of_this_cell": {"lower Rh": 96.0, "upper Al3Nb": 1.0}, "change_in_the_resistance_on_every_other_k_point_percent": -3.0}}, "range_across_methods_as_percent_of_their_mean": 18.8, "what_it_adds_to_a_via_of_10_by_10_nm_in_r²SCAN_ohm": 92.9, "specific_resistance_if_the_join_scattered_every_electron_at_random_from_r²SCAN's_leads_fOhm_m2": 5.5}, "adhesion": {"lower Rh | upper Al3Nb": {"work_of_adhesion_J_m2": {"r²SCAN": 4.2, "PBEsol": 4.43, "RPBE": 3.56}, "work_functions_of_the_parted_faces_in_r²SCAN_eV": {"lower half": 5.13, "upper half": 4.29}}}, "with_copper_for_comparison": {"Cu(111) | Rh(111)": {"specific_resistance_fOhm_m2": {"r²SCAN": 0.422, "PBEsol": 0.427, "LAK": 0.418}, "work_of_adhesion_J_m2": {"r²SCAN": 3.27, "PBEsol": 3.48, "RPBE": 2.46}}, "Cu(111) | Al3Nb(112)": {"specific_resistance_fOhm_m2": {"r²SCAN": 7.1, "PBEsol": 6.46, "LAK": 7.67}, "work_of_adhesion_J_m2": {"r²SCAN": 2.85, "PBEsol": 3.02, "RPBE": 2.24}}}, "bonds_and_charges_in_r²SCAN": {"lower Rh | upper Al3Nb": {"spacing_of_the_two_first_layers_A": 2.17, "their_ranges_of_heights_A": [0.35, 0.23], "pairs_of_the_two_materials": {"Rh-Al": {"shortest_A": 2.37, "within_3.16_A": {"per_nm2": 30.5, "mean_A": 2.66}}, "Rh-Nb": {"shortest_A": 2.43, "within_3.44_A": {"per_nm2": 12.2, "mean_A": 2.88}}}, "atoms_at_the_interface": {"lower Rh": {"Rh": {"atoms": 13, "mean_bader_charge_e": -0.64, "mean_hirshfeld_moment_muB": -0.01}}, "upper Al3Nb": {"Al": {"atoms": 9, "mean_bader_charge_e": 0.95, "mean_hirshfeld_moment_muB": 0.0}, "Nb": {"atoms": 3, "mean_bader_charge_e": -0.1, "mean_hirshfeld_moment_muB": 0.0}}}}, "the leads' deeper relaxed planes": {"lower Rh": {"Rh": {"atoms": 26, "mean_bader_charge_e": 0.0, "mean_hirshfeld_moment_muB": -0.07}}, "upper Al3Nb": {"Al": {"atoms": 18, "mean_bader_charge_e": 0.18, "mean_hirshfeld_moment_muB": 0.0}, "Nb": {"atoms": 6, "mean_bader_charge_e": -0.56, "mean_hirshfeld_moment_muB": 0.0}}}, "net_bader_charge_e_per_nm2": {"lower Rh": -10.1, "upper Al3Nb": 10.1}}, "notes": ["In r²SCAN, PBEsol and LAK: a crystal has few channels. ", "r²SCAN found moments of up to 0.3 μB in the stack and 0.5 μB in the lower half, counting the slab's far faces. The other methods' single points lost them, so those moments may be an artefact of r²SCAN."], "structure": {"about": "The relaxed slab. Its first 26 atoms and its next 24 are perfect crystal, which the lower and the upper lead continue.", "cell_A": [[7.2686, 0.0, 0.0], [2.7571, 11.2757, 0.0], [0.0, 0.0, 34.0]], "atoms_A": [["Rh", 3.102, 4.611, 8.689], ["Rh", 2.62, 7.213, 8.689], ["Rh", 9.407, 9.815, 8.689], ["Rh", 6.168, 1.142, 8.689], ["Rh", 5.686, 3.744, 8.689], ["Rh", 5.204, 6.346, 8.689], ["Rh", 4.722, 8.948, 8.689], ["Rh", 1.483, 0.274, 8.689], ["Rh", 1.001, 2.877, 8.689], ["Rh", 7.787, 5.479, 8.689], ["Rh", 7.305, 8.081, 8.689], ["Rh", 6.823, 10.683, 8.689], ["Rh", 3.584, 2.009, 8.689], ["Rh", 2.061, 5.764, 6.5], ["Rh", 8.847, 8.366, 6.5], ["Rh", 8.365, 10.968, 6.5], ["Rh", 5.126, 2.295, 6.5], ["Rh", 4.644, 4.897, 6.5], ["Rh", 4.162, 7.499, 6.5], ["Rh", 3.68, 10.101, 6.5], ["Rh", 0.441, 1.427, 6.5], ["Rh", 7.228, 4.029, 6.5], ["Rh", 6.746, 6.631, 6.5], ["Rh", 6.264, 9.234, 6.5], ["Rh", 3.025, 0.56, 6.5], ["Rh", 2.543, 3.162, 6.5], ["Al", 6.367, 3.905, 24.357], ["Al", 3.025, 0.146, 24.357], ["Al", 2.441, 7.664, 24.357], ["Al", 3.711, 2.963, 24.359], ["Al", 3.126, 10.48, 24.359], ["Al", 7.052, 6.721, 24.359], ["Al", 5.682, 1.089, 24.355], ["Al", 5.097, 8.606, 24.355], ["Al", 1.755, 4.847, 24.355], ["Nb", 4.404, 5.784, 24.357], ["Nb", 1.062, 2.026, 24.357], ["Nb", 7.746, 9.543, 24.357], ["Al", 7.386, 0.943, 26.653], ["Al", 6.801, 8.461, 26.653], ["Al", 3.459, 4.702, 26.653], ["Al", 4.729, 0.001, 26.655], ["Al", 4.144, 7.518, 26.655], ["Al", 8.071, 3.76, 26.655], ["Al", 9.458, 9.403, 26.651], ["Al", 6.116, 5.644, 26.651], ["Al", 2.774, 1.886, 26.651], ["Nb", 5.422, 2.823, 26.653], ["Nb", 4.838, 10.34, 26.653], ["Nb", 8.764, 6.581, 26.653], ["Rh", 6.238, 1.168, 15.273], ["Rh", 5.736, 3.805, 15.102], ["Rh", 5.216, 6.373, 15.36], ["Rh", 4.802, 9.008, 15.235], ["Rh", 1.501, 0.257, 15.246], ["Rh", 1.075, 2.878, 15.452], ["Rh", 7.849, 5.494, 15.307], ["Rh", 7.379, 8.026, 15.224], ["Rh", 6.881, 10.64, 15.324], ["Rh", 3.716, 1.97, 15.282], ["Rh", 3.125, 4.577, 15.263], ["Rh", 2.742, 7.228, 15.197], ["Rh", 9.402, 9.8, 15.25], ["Rh", 5.192, 2.319, 13.02], ["Rh", 4.672, 4.925, 13.017], ["Rh", 4.254, 7.522, 13.006], ["Rh", 3.723, 10.121, 13.051], ["Rh", 0.502, 1.453, 13.034], ["Rh", 7.315, 4.038, 13.045], ["Rh", 6.789, 6.624, 13.051], ["Rh", 6.34, 9.241, 13.049], ["Rh", 3.082, 0.565, 13.06], ["Rh", 2.598, 3.148, 13.069], ["Rh", 2.127, 5.772, 13.047], ["Rh", 8.915, 8.363, 13.025], ["Rh", 8.437, 10.988, 13.042], ["Rh", 4.142, 3.455, 10.842], ["Rh", 3.659, 6.065, 10.841], ["Rh", 3.181, 8.666, 10.844], ["Rh", 7.211, -0.008, 10.845], ["Rh", 6.733, 2.594, 10.841], ["Rh", 6.246, 5.193, 10.849], ["Rh", 5.778, 7.795, 10.844], ["Rh", 5.285, 10.395, 10.856], ["Rh", 2.047, 1.721, 10.86], ["Rh", 1.571, 4.319, 10.858], ["Rh", 8.351, 6.918, 10.847], ["Rh", 7.867, 9.532, 10.853], ["Rh", 4.625, 0.853, 10.856], ["Al", 0.497, 1.402, 17.331], ["Al", 7.278, 9.109, 17.379], ["Al", 3.983, 5.354, 17.38], ["Al", 5.07, 0.604, 17.401], ["Al", 4.566, 8.034, 17.437], ["Al", 1.228, 4.38, 17.451], ["Al", 2.687, 9.953, 17.562], ["Al", 6.577, 6.241, 17.397], ["Al", 3.074, 2.532, 17.49], ["Nb", 5.81, 3.273, 17.472], ["Nb", 5.249, 10.849, 17.514], ["Nb", 1.859, 7.138, 17.495], ["Al", 4.314, 9.8, 19.789], ["Al", 8.226, 6.057, 19.769], ["Al", 4.869, 2.274, 19.753], ["Al", 8.912, 8.872, 19.77], ["Al", 5.594, 5.106, 19.718], ["Al", 2.228, 1.339, 19.751], ["Al", 3.622, 7.001, 19.737], ["Al", 7.551, 3.224, 19.727], ["Al", 6.967, 10.757, 19.754], ["Nb", 6.852, 0.419, 19.755], ["Nb", 6.278, 7.939, 19.741], ["Nb", 2.931, 4.197, 19.728], ["Al", 5.331, 6.847, 22.045], ["Al", 1.99, 3.093, 22.043], ["Al", 8.673, 10.612, 22.056], ["Al", 2.677, 5.92, 22.056], ["Al", 6.602, 2.162, 22.05], ["Al", 6.022, 9.675, 22.06], ["Al", 4.653, 4.039, 22.042], ["Al", 1.309, 0.281, 22.059], ["Al", 7.99, 7.795, 22.057], ["Nb", 3.374, 8.732, 22.061], ["Nb", 7.299, 4.975, 22.046], ["Nb", 3.956, 1.221, 22.058]]}, "run_times": ["r²SCAN relaxation of a bulk crystal, in our DFT code (1 atoms): 4 s on 8 vCPUs (AMD EPYC).", "r²SCAN relaxation of a bulk crystal, in our DFT code (4 atoms): 16 s on 16 vCPUs (AMD EPYC).", "r²SCAN relaxation of the bulk crystals on their common plane lattice, in our DFT code (4 atoms): 59 s on 16 vCPUs (AMD EPYC).", "search for the stack's forms with the learned potentials PET-MAD-XS and PET-MAD, 2 runs (125 atoms): 485 to 535 s each on 16 vCPUs (Intel Xeon).", "r²SCAN relaxation of the stack, in our DFT code, 4 runs (124 to 125 atoms): 342 to 1,073 s each on 16 vCPUs (AMD EPYC, Intel Xeon).", "r²SCAN single point of a strained bulk crystal, in our DFT code (1 atoms): 51 s on 16 vCPUs (AMD EPYC).", "r²SCAN single point, in our DFT code (125 atoms): 105 s on one H100.", "r²SCAN relaxation of one of the parted halves, in our DFT code, 3 runs (60 to 65 atoms): 47 to 223 s each on 16 vCPUs (AMD EPYC, Intel Xeon).", "r²SCAN single point, in our DFT code, 3 runs (60 to 65 atoms): 382 to 2,381 s each on 16 vCPUs (AMD EPYC, Intel Xeon, Intel Xeon 6975P-C).", "PBEsol relaxation of a bulk crystal, in our DFT code (1 atoms): 9 s on 8 vCPUs (AMD EPYC).", "PBEsol relaxation of a bulk crystal, in our DFT code (4 atoms): 69 s on 16 vCPUs (Intel Xeon).", "PBEsol single point, in our DFT code, 2 runs (60 to 65 atoms): 156 to 988 s each on 16 vCPUs (Intel Xeon).", "RPBE relaxation of a bulk crystal, in our DFT code (1 atoms): 6 s on 8 vCPUs (AMD EPYC).", "RPBE relaxation of a bulk crystal, in our DFT code (4 atoms): 21 s on 16 vCPUs (AMD EPYC).", "RPBE single point, in our DFT code, 2 runs (60 to 65 atoms): 132 to 262 s each on 16 vCPUs (AMD EPYC).", "PBEsol single point, in our DFT code (125 atoms): 26 s on one H100.", "RPBE single point, in our DFT code (125 atoms): 29 s on one H100.", "r²SCAN transmission in our DFT code (250 atoms): 156 s on one H100.", "PBEsol transmission in our DFT code (250 atoms): 129 s on one H100.", "LAK transmission in our DFT code (250 atoms): 208 s on one H100."]}